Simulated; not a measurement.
{"formula": "CaMgCdCl6", "space_group": "P-31c", "property": "spin–orbit splittings at the band edges", "method": {"name": "r²SCAN with spin–orbit coupling", "program": "dft", "known_error": "In our tests on 11 semiconductors with no atom heavier than tellurium, r²SCAN's split-off energies were typically 5% under the measured ones (in Carrier and Wei, arXiv:cond-mat/0403409), while its gaps are usually too narrow, and its spin splittings have had only one test against measurement (Sakano et al., arXiv:1205.3005)."}, "notes": ["The bands, and so the gap, were made self-consistent with spin–orbit coupling, with no atom moved.", "The crystal has an inversion, which with time reversal keeps every level twofold, so no band's spins are split.", "The remaining notes are on the crystal's structure and ground state.", "The gap of a halide in r²SCAN+rVV10 is typically 25 to 35% too narrow, by our tests."], "caution": "Some of these results are doubtful; see the notes after them.", "values": {"r²SCAN_gap_without_the_coupling_eV": 5.07, "r²SCAN_gap_with_the_coupling_eV": 5.06, "valence_top_at": "Γ", "conduction_bottom_at": "Γ", "valence_spin_splitting_meV": 0, "valence_spin_splitting_coefficient_α_eV_Å": 0, "conduction_spin_splitting_meV": 0, "conduction_spin_splitting_coefficient_α_eV_Å": 0}, "structure": {"cell": {"a": 6.501, "c": 11.916}, "sites": [["Ca", "2b", 0, 0, 0], ["Mg", "2c", "1/3", "2/3", 0.25], ["Cd", "2d", "2/3", "1/3", 0.25], ["Cl", "12i", 0.0143, 0.3564, 0.1293]], "relaxed_in": "r²SCAN+rVV10", "starting_structure": "a calculated one from the Alexandria database"}, "ground_state": {"method": "r²SCAN+rVV10", "program": "dft", "energy_above_hull_meV_per_atom": 12, "magnetic_order": "none"}, "notes_on_the_results": {"notes": ["Without the coupling, the valence edge at Γ has three levels within 49 meV. With it, the second pair of levels there lies 34 meV lower than the first, and the third 87 meV lower. The closest fit to one threefold level has a split-off energy of 61 meV. That doesn't count as a value, since without the coupling another level lies only 65 meV beyond them, and may be among those pairs.", "Without the coupling, the conduction edge isn't a threefold level that lies clear of the other bands, so it gets no split-off energy."]}, "run_times": {"this_property": ["r²SCAN single point, 2 runs (18 atoms): 18 s (32 k-points) and 33 s (144 k-points) on 4 vCPUs (Intel Xeon).", "r²SCAN single point with band energies (18 atoms, 32 k-points, bands at 30 k-points): 19 s on 16 vCPUs (Intel Xeon).", "r²SCAN single point with band energies (18 atoms, 32 k-points, bands at 11 k-points): 27 s on 4 vCPUs (Intel Xeon).", "r²SCAN+SOC single point with band energies (18 atoms, 32 k-points, with a search for the band edges over many further k-points): 18 s on 16 vCPUs (Intel Xeon).", "Together these used 15 vCPU-minutes."]}}